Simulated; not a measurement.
{"formula": "Na3Cd2TcO6", "space_group": "C2/m", "property": "electric field gradients and quadrupole couplings", "method": {"name": "r²SCAN", "program": "dft", "known_error": "In our tests on 74 crystals, none a known magnet or with a U, 83 quadrupole couplings lay typically 10% from the measured ones, but small ones can be far off, and in four salts with nearly degenerate d orbitals Fe's Mössbauer splittings were mostly 1.6 to 3 times too large."}, "notes": ["The gradients are for atoms at rest. Vzz is the tensor's principal value of largest size. A coupling is the size of eQVzz/h, for the isotope's tabulated quadrupole moment Q (Stone, IAEA, INDC(NDS)-0833, 2021). A site's number counts its element's sites in the structure's order.", "The remaining notes are on the crystal's structure and ground state.", "r²SCAN can choose the wrong magnetic order, or give one to a crystal that really has none."], "caution": "Some of these results are doubtful; see the notes after them.", "values": {"sites": {"Na1": {"Vzz_1e21_V_per_m2": 1.95, "asymmetry": 0.81, "Vzz_axis": "at 89° to its shortest bond (to O)", "isotope": "23Na", "quadrupole_coupling_size_MHz": 4.91, "highest_NQR_line_MHz": 2.71}, "Na2": {"Vzz_1e21_V_per_m2": -1.0, "asymmetry": 0.48, "Vzz_axis": "at 14° to its shortest bond (to O)", "isotope": "23Na", "quadrupole_coupling_size_MHz": 2.52, "highest_NQR_line_MHz": 1.31}, "Cd": {"Vzz_1e21_V_per_m2": 5.66, "asymmetry": 0.47}, "Tc": {"Vzz_1e21_V_per_m2": -8.74, "asymmetry": 0.38, "isotope": "99Tc", "quadrupole_coupling_size_MHz": 27.3, "highest_NQR_line_MHz": 4.49}, "O1": {"Vzz_1e21_V_per_m2": -2.83, "asymmetry": 0.88, "isotope": "17O", "quadrupole_coupling_size_MHz": 1.75, "highest_NQR_line_MHz": 0.472}, "O2": {"Vzz_1e21_V_per_m2": 3.94, "asymmetry": 0.28, "isotope": "17O", "quadrupole_coupling_size_MHz": 2.44, "highest_NQR_line_MHz": 0.721}}}, "structure": {"cell": {"a": 5.667, "b": 9.784, "c": 5.681, "beta": 110.15}, "sites": [["Na", "2a", 0, 0, 0], ["Na", "4g", 0, 0.3317, 0], ["Cd", "4h", 0, 0.1682, 0.5], ["Tc", "2d", 0, 0.5, 0.5], ["O", "4i", 0.2834, 0, 0.7054], ["O", "8j", 0.2168, 0.3543, 0.7173]], "relaxed_in": "r²SCAN", "starting_structure": "a calculated one from the Alexandria database"}, "ground_state": {"method": "r²SCAN", "program": "dft", "energy_above_hull_meV_per_atom": 29, "magnetic_order": "antiferromagnetic"}, "notes_on_the_results": {"notes": ["The gradients are those of the magnetic state, whose order, uneven filling of the orbitals or slight distortion can give a site a gradient or an asymmetry that the structure's symmetry forbids. Where it makes a site's atoms differ, the largest is given. Vzz runs from +2.47 to +3.94 at O2. An NQR line leaves out the hyperfine field of that order, which would split it.", "Where the asymmetry is near 1, Vzz's sign and axis say little.", "The remaining notes are on the crystal's structure and ground state.", "In its magnetic order, a distortion strains the crystal by up to 0.3% and shifts atoms by up to 0.04 Å, which is averaged out in the structure that is given.", "Without a U, the gap in r²SCAN of a compound with moments on an open d shell can be several times too narrow."]}, "run_times": {"this_property": ["r²SCAN single point with electric field gradients (24 atoms, 144 k-points, spin-polarised): 90 s on 16 vCPUs (Intel Xeon)."]}}